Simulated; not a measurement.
{"formula": "SrAgGa", "space_group": "Pnma", "property": "Bader charges", "method": {"name": "r²SCAN, with Bader's analysis of the density", "program": "our DFT code", "known_error": "In our tests on over 100 crystals, our DFT code's and VASP's mean charges of an element differed by 0.01 e in the median, and by about 0.3 e at most, in perchlorates, where our DFT code's match a calculation with all the electrons."}, "notes": ["A Bader charge is not an oxidation state: in a salt it's usually smaller, and in an alloy it also counts how the atoms share the space.", "Our own script averages the atoms' charges, and gives any maximum of the density on a bond between two like atoms of a non-metal or metalloid to those atoms.", "Electrons between the atoms, as in an electride, count as an atom's unless the density has a maximum there."], "structure": {"cell": {"a": 7.755, "b": 4.797, "c": 7.882}, "sites": [["Sr", "4c", 0.0079, 0.25, 0.1966], ["Ag", "4c", 0.3086, 0.25, 0.9081], ["Ga", "4c", 0.1782, 0.25, 0.5818]], "relaxed_in": "r²SCAN", "starting_structure": "a calculated one from the Alexandria database"}, "values": {"mean_charges_e": {"Sr": 1.34, "Ag": -0.87, "Ga": -0.47}, "mean_basin_volumes_Å3": {"Sr": 20.0, "Ag": 28.0, "Ga": 25.3}}, "ground_state": {"method": "r²SCAN", "program": "our DFT code", "energy_above_hull_meV_per_atom": 69, "magnetic_order": "none"}, "notes_on_the_results": {"notes": ["The remaining notes are on the crystal's structure and ground state.", "Another structure of this formula, one from Alexandria in space group C2/m, lies 26 meV per atom below the crystal."]}, "run_times": {"this_property": ["Our DFT code, r²SCAN single point with Bader charges (12 atoms, 300 k-points): 6 s on 16 vCPUs (AMD EPYC)."]}}